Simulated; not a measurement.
{"formula": "SrMnO3", "space_group": "P6_3/mmc", "property": "band gap and magnetic moments under pressure", "method": {"name": "r²SCAN+U (U = 1.7 eV on Mn), from cells of slightly less and more volume with the shape and atoms relaxed, at 0 K", "program": "dft", "known_error": "In our tests of r²SCAN on nine mostly stiff crystals without moments, the gap's dE/d ln V was on average 1.0 eV from the measured one and its dE/dP 7 meV per GPa, though a soft crystal's error per GPa can be many times that, and those tests say nothing of a magnet's slopes."}, "notes": ["The remaining notes are on the crystal's structure and ground state.", "In our tests on oxides, the gap in r²SCAN with a U missed measured ones by 0.5 eV on average, and was about as often too wide as too narrow.", "r²SCAN+U can choose the wrong magnetic order, or give one to a crystal that really has none."], "values": {"gap_slope_with_pressure_meV_per_GPa": 18.8, "gap_slope_with_log_volume_eV": -2.62, "least_direct_gap_slope_with_log_volume_eV": -2.62, "log_moment_slope_with_log_volume": 0.4, "hydrostatic_bulk_modulus_GPa": 140}, "measured": ["The measured bulk modulus is 115.6 GPa, at room temperature, by x-ray diffraction under pressure, on a powder (Nielsen et al., Physical Review B, 2014).", "A bulk modulus that is fitted to volumes under pressure depends on how fast the fit lets it rise with pressure, and can be off by several per cent. At room temperature it also tends to lie below its value at 0 K.", "Measured: bulk modulus 136 GPa (4-layer polytype, powder, compression in nitrogen medium to 40 GPa).", "Measured: bulk modulus 115.6 GPa (4-layer polytype, powder, synchrotron XRD in diamond anvil cell)."], "structure": {"cell": {"a": 5.448, "c": 9.077}, "sites": [["Sr", "2a", 0, 0, 0], ["Sr", "2c", "1/3", "2/3", 0.25], ["Mn", "4f", "1/3", "2/3", 0.6131], ["O", "6g", 0.5, 0, 0], ["O", "6h", 0.8189, 0.6378, 0.25]], "relaxed_in": "r²SCAN+U (U = 1.7 eV on Mn)", "starting_structure": "a measured one from the Crystallography Open Database"}, "ground_state": {"method": "r²SCAN+U", "program": "dft", "energy_above_hull_meV_per_atom": 0, "band_gap_eV": 2.33, "magnetic_order": "antiferromagnetic"}, "notes_on_the_results": {"notes": ["With 2% less and more volume (steps of 0.02 in ln V), and the shape and atoms relaxed, in the same magnetic order, the pressure changes by +2.92 and −2.67 GPa, which is a bulk modulus of 140 GPa. Each 1% of volume changes a by 0.36% and c by 0.29%.", "The r²SCAN+U gap changes by +52 meV when squeezed and by −53 meV when stretched, so dE/d ln V is −2.62 eV and dE/dP is 18.8 meV per GPa.", "The gap stays direct, so the least direct gap has nearly the same slope.", "The integral of the spin density's size, which is 0.63 μB per atom, changes by −0.78% when squeezed and by +0.80% when stretched, so d ln m/d ln V is 0.40."]}, "run_times": {"this_property": ["r²SCAN+U relaxation in a fixed cell, 5 runs (20 atoms, 196 k-points, spin-polarised): from 24 s (2 steps) to 33 s (4 steps) on 16 vCPUs, summing to 2.5 min.", "r²SCAN+U single point with band energies, 3 runs (20 atoms, 196 k-points, bands at 27 k-points, spin-polarised): 16 to 20 s each on 16 vCPUs (AMD EPYC), summing to 55 s.", "Together these used 54 vCPU-minutes."]}}